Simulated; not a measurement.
{"material": "amorphous Ta₀.₉Be₀.₁O₂.₀₁N₀.₂₂ on monolayer WSe₂", "family": "amorphous insulators on monolayer channels", "design": {"channel": "WSe2", "host": "Ta", "guest": "Be", "share": 0.1, "nitrogen": 0.1}, "what": "one periodic stack of amorphous Ta₀.₉Be₀.₁O₂.₀₁N₀.₂₂ and monolayer WSe₂, with two interfaces", "formula": "Be4Ta35W12H8N9O82Se24", "method": "A stack is periodic, with one perfect trigonal prismatic sheet of 12 formula units between the two faces of a film of the insulator. The film was melted and quenched alone by the learned potential PET-MAD, with every mass set to 25 u, and four hydrogens on each face, which extra anions balance (two H₂O in an oxide). Restraints kept it within 21 Å, the anions apart, and each hydrogen on an anion near its face. That potential, with D3's dispersion, laid the sheet on the film and set the stack's height. Then r²SCAN+rVV10 relaxed its atoms for up to about eight steps at Γ, and r²SCAN at one other k-point lined up the sheet and the film's middle by the potentials at their atoms. The insulator's edges are medians over 6 cells of the glass alone, which PET-MAD quenched and r²SCAN relaxed. They are from PBE0 with 1/ε∞ of exact exchange, in one snapshot of PET-MAD's zero-point and 300 K vibrations. The sheet is cut from the 2H crystal, as r²SCAN+rVV10 relaxes that. Its edges are the free sheet's in HSE06, each moved as spin–orbit coupling moves r²SCAN's. The code is our DFT code, but for the crystal, the spin–orbit shifts and the glass's ε∞, which are VASP's.", "check_against_measurements": {"summary": "This method failed its check, against 20 barriers for holes by photoemission on MoS₂ and WS₂ of one or more layers. A change of insulator was 1.31 eV off (root mean square), where 0.5 was allowed and predicting no change gives 1.28. The values were 1.0 eV off, and the worst, one each of TiO₂ and ZnO, 2.5 eV. Three changes of channel on silica were 0.95 eV off, against 0.57. Six conduction edges by internal photoemission were from 0.4 eV too low to 1.4 eV too high. These figures are from before hydrogen was tethered to the anions in the melt. The channel's gap, which the barrier for electrons subtracts, is unchecked, as are the density, the permittivity and the bonds.", "properties": {}}, "caveats": ["The barriers rest on the dipoles of the film's faces, which the potential and the assumed amount of hydrogen set, and the standard errors leave that out. The potential feels no long-range field, and nothing keeps a film unpolarised. So a stack's barriers are for the film's middle, between faces whose own can differ by 2 eV. An insulator that is grown on a sheet may meet it quite differently, and its screening of the sheet's gap isn't included.", "A stack has a gap if r²SCAN gives it over 0.3 eV at its one k-point. The others are averaged in, and the mean is unsound if they are the majority.", "By our own rule, a cell is partly crystallised if its cations' strongest Bragg peak is over half a perfect crystal's. Glassy ones have 0.15 to 0.4 of it, and some lie between.", "The hybrid's gaps of these glasses can miss those of real films by about 2 eV either way. Silica's is 9.9 eV against a measured 8.9 (Afanas'ev and Stesmans, 2000).", "The quick quench leaves defects in some films, such as molecules of water, or silicon with under four anions."], "this_stack": {"electron_barrier_ev": 0.466, "hole_barrier_ev": 2.446, "r2scan_gap_at_one_k_point_ev": 1.809}, "mean_of_all_stacks": {"electron_barrier_ev": 0.131, "hole_barrier_ev": 2.779, "percent_with_a_gap": 100.0}, "partly_crystallised": false, "strongest_bragg_peak_of_the_cations": 0.221, "closest_pair_across_without_hydrogen": {"atoms": "Se–O", "angstrom": 3.03}, "hydrogens_on_no_anion": 0, "oxygens_with_two_or_more_hydrogens": 1, "quench_ps": 14.1, "structure_from_learned_potential": {"lattice_angstrom": [[11.424, 0.0, 0.0], [-5.712, 9.894, 0.0], [0.0, 0.0, 26.006]], "sites_fractional": [["W", 0.175, 0.6808, 0.0628], ["Se", 0.8387, 0.3434, 0.0016], ["Se", 0.8417, 0.3467, 0.1287], ["W", 0.3407, 0.0129, 0.0641], ["Se", 0.0062, 0.6785, 0.0], ["Se", 0.0075, 0.679, 0.1269], ["W", 0.1742, 0.18, 0.0639], ["Se", 0.8408, 0.8462, 0.9996], ["Se", 0.8402, 0.8448, 0.1277], ["W", 0.3414, 0.5134, 0.0631], ["Se", 0.0072, 0.1793, 0.0002], ["Se", 0.0077, 0.1797, 0.1279], ["W", 0.5077, 0.846, 0.0635], ["Se", 0.1732, 0.512, 0.9993], ["Se", 0.1758, 0.5161, 0.126], ["W", 0.5067, 0.3461, 0.0644], ["Se", 0.1743, 0.013, 1.0], ["Se", 0.1733, 0.0132, 0.1275], ["W", 0.6741, 0.6793, 0.0635], ["Se", 0.3408, 0.3454, 0.9997], ["Se", 0.34, 0.3473, 0.1279], ["W", 0.8406, 0.012, 0.0641], ["Se", 0.5081, 0.68, 0.9992], ["Se", 0.5074, 0.6794, 0.1271], ["W", 0.6732, 0.1788, 0.0653], ["Se", 0.3418, 0.8475, 0.9993], ["Se", 0.341, 0.8455, 0.1273], ["W", 0.8394, 0.5116, 0.0643], ["Se", 0.5081, 0.1796, 0.0007], ["Se", 0.506, 0.1796, 0.1288], ["W", 0.0069, 0.8463, 0.0637], ["Se", 0.6738, 0.5115, 0.9999], ["Se", 0.6735, 0.5132, 0.1281], ["W", 0.0074, 0.3462, 0.0641], ["Se", 0.6747, 0.0139, 0.0003], ["Se", 0.6733, 0.011, 0.1281], ["Ta", 0.9453, 0.1615, 0.8059], ["O", 0.5537, 0.1282, 0.6426], ["O", 0.898, 0.3442, 0.5578], ["Ta", 0.7777, 0.4059, 0.5538], ["O", 0.8124, 0.1991, 0.6487], ["Ta", 0.2468, 0.4861, 0.522], ["O", 0.3781, 0.9332, 0.3082], ["O", 0.4151, 0.5411, 0.2377], ["O", 0.2304, 0.8349, 0.7708], ["O", 0.8199, 0.1885, 0.846], ["Ta", 0.5506, 0.5468, 0.5971], ["O", 0.3879, 0.4536, 0.553], ["O", 0.217, 0.895, 0.5662], ["Ta", 0.2755, 0.9604, 0.4721], ["Ta", 0.0805, 0.6651, 0.7434], ["O", 0.5005, 0.3619, 0.765], ["O", 0.7883, 0.452, 0.3519], ["O", 0.1212, 0.4097, 0.2256], ["O", 0.9665, 0.1944, 0.7342], ["O", 0.726, 0.9751, 0.6987], ["O", 0.7182, 0.4762, 0.7232], ["Ta", 0.9348, 0.3173, 0.694], ["O", 0.695, 0.9353, 0.5952], ["Ta", 0.2939, 0.5466, 0.683], ["O", 0.933, 0.4592, 0.8972], ["Ta", 0.4285, 0.2865, 0.5163], ["Ta", 0.9832, 0.5667, 0.4679], ["Ta", 0.674, 0.4454, 0.4103], ["Ta", 0.8914, 0.3807, 0.8319], ["O", 0.3876, 0.5284, 0.3329], ["Ta", 0.0185, 0.7937, 0.5457], ["Ta", 0.072, 0.1065, 0.5288], ["O", 0.5488, 0.7073, 0.4129], ["O", 0.8911, 0.6755, 0.8806], ["Ta", 0.6298, 0.0145, 0.6408], ["O", 0.7414, 0.9152, 0.3608], ["Ta", 0.5551, 0.5102, 0.7146], ["Ta", 0.7841, 0.203, 0.2993], ["O", 0.373, 0.1885, 0.3306], ["N", 0.1826, 0.856, 0.2378], ["O", 0.2928, 0.9778, 0.4018], ["N", 0.9012, 0.5965, 0.5323], ["O", 0.2553, 0.238, 0.5003], ["O", 0.0192, 0.5782, 0.3951], ["N", 0.7736, 0.3944, 0.4647], ["Ta", 0.6322, 0.308, 0.7634], ["N", 0.4353, 0.1343, 0.4833], ["O", 0.6847, 0.7631, 0.2739], ["O", 0.9807, 0.5135, 0.6958], ["Ta", 0.9558, 0.5303, 0.3196], ["Ta", 0.6426, 0.1882, 0.4627], ["O", 0.622, 0.6947, 0.748], ["Ta", 0.4691, 0.8235, 0.4337], ["Be", 0.1748, 0.6445, 0.3689], ["Ta", 0.5559, 0.5723, 0.285], ["Ta", 0.7319, 0.8833, 0.5305], ["O", 0.1249, 0.5085, 0.3295], ["O", 0.388, 0.1806, 0.5813], ["O", 0.2056, 0.2894, 0.2863], ["O", 0.3118, 0.7171, 0.3971], ["O", 0.8058, 0.9685, 0.7997], ["O", 0.4696, 0.4091, 0.6571], ["O", 0.5841, 0.2447, 0.3991], ["O", 0.0938, 0.5036, 0.4882], ["O", 0.2457, 0.6692, 0.711], ["Be", 0.4219, 0.8141, 0.5392], ["Ta", 0.3949, 0.9327, 0.7338], ["O", 0.5985, 0.4269, 0.5579], ["O", 0.772, 0.1312, 0.4542], ["Ta", 0.1952, 0.1823, 0.3383], ["N", 0.564, 0.8455, 0.5015], ["Ta", 0.8342, 0.9304, 0.2953], ["O", 0.3299, 0.5234, 0.4575], ["O", 0.9605, 0.9135, 0.2529], ["Ta", 0.7408, 0.7431, 0.3965], ["Ta", 0.8718, 0.0739, 0.4109], ["Ta", 0.8478, 0.6116, 0.6639], ["O", 0.1339, 0.7313, 0.3257], ["O", 0.2714, 0.3108, 0.3911], ["N", 0.7985, 0.065, 0.2587], ["O", 0.0261, 0.144, 0.4454], ["O", 0.6103, 0.4677, 0.2595], ["O", 0.5086, 0.1168, 0.754], ["O", 0.4315, 0.6119, 0.635], ["O", 0.0731, 0.1315, 0.8402], ["O", 0.4653, 0.9299, 0.5849], ["O", 0.289, 0.6839, 0.2609], ["O", 0.1287, 0.9834, 0.4943], ["O", 0.8802, 0.7997, 0.344], ["Ta", 0.4254, 0.4883, 0.4052], ["Ta", 0.4411, 0.0768, 0.351], ["O", 0.6481, 0.212, 0.5345], ["O", 0.8898, 0.3762, 0.2731], ["O", 0.8862, 0.0872, 0.5354], ["O", 0.8022, 0.6418, 0.4342], ["O", 0.0413, 0.3607, 0.8111], ["O", 0.7017, 0.3533, 0.8291], ["O", 0.3032, 0.9653, 0.6769], ["Be", 0.266, 0.8005, 0.2813], ["O", 0.1466, 0.9891, 0.3274], ["O", 0.1113, 0.0852, 0.5915], ["O", 0.9738, 0.7387, 0.6167], ["O", 0.6087, 0.1597, 0.3064], ["N", 0.6933, 0.6291, 0.6559], ["O", 0.9881, 0.082, 0.3439], ["Ta", 0.2553, 0.5129, 0.276], ["O", 0.5373, 0.0027, 0.4083], ["O", 0.6532, 0.699, 0.5561], ["O", 0.3552, 0.8487, 0.4873], ["O", 0.3121, 0.6515, 0.5517], ["Ta", 0.0415, 0.8289, 0.294], ["O", 0.0952, 0.7595, 0.4776], ["O", 0.97, 0.7293, 0.7212], ["O", 0.9214, 0.6368, 0.2741], ["O", 0.7989, 0.894, 0.4502], ["Be", 0.9438, 0.2433, 0.5467], ["O", 0.1002, 0.3062, 0.5439], ["O", 0.3736, 0.4996, 0.7333], ["O", 0.5076, 0.8819, 0.7806], ["O", 0.4844, 0.8822, 0.6837], ["O", 0.8526, 0.2045, 0.3623], ["N", 0.6134, 0.5594, 0.3643], ["O", 0.9897, 0.5668, 0.8011], ["N", 0.5108, 0.4128, 0.4504], ["O", 0.1218, 0.3987, 0.6668], ["O", 0.9097, 0.8731, 0.5375], ["Ta", 0.3695, 0.0218, 0.6085], ["O", 0.8099, 0.3067, 0.7506], ["Ta", 0.6558, 0.8712, 0.756], ["O", 0.7926, 0.4524, 0.6245], ["H", 0.0935, 0.3153, 0.2237], ["H", 0.7592, 0.0412, 0.2223], ["H", 0.2444, 0.9509, 0.2247], ["H", 0.1442, 0.7939, 0.2068], ["H", 0.0633, 0.0466, 0.8512], ["H", 0.7959, 0.6442, 0.8836], ["H", 0.9058, 0.6647, 0.8448], ["H", 0.9291, 0.5422, 0.9027]]}, "structure_after_r2scan": {"lattice_angstrom": [[11.424, 0.0, 0.0], [-5.712, 9.894, 0.0], [0.0, 0.0, 26.006]], "sites_fractional": [["W", 0.1565, 0.7383, 0.063], ["Se", 0.8214, 0.4055, 0.0001], ["Se", 0.8226, 0.4054, 0.1283], ["W", 0.323, 0.0728, 0.0629], ["Se", 0.9898, 0.7391, 0.9998], ["Se", 0.9892, 0.7388, 0.1275], ["W", 0.1559, 0.2384, 0.0632], ["Se", 0.823, 0.9052, 0.9989], ["Se", 0.8222, 0.9048, 0.1276], ["W", 0.3224, 0.572, 0.0635], ["Se", 0.9891, 0.2393, 0.999], ["Se", 0.9881, 0.2371, 0.127], ["W", 0.4909, 0.905, 0.0626], ["Se", 0.1557, 0.571, 0.999], ["Se", 0.1563, 0.5731, 0.1278], ["W", 0.4894, 0.4054, 0.0634], ["Se", 0.1556, 0.0718, 0.9988], ["Se", 0.1566, 0.0723, 0.1277], ["W", 0.6558, 0.7385, 0.0632], ["Se", 0.3227, 0.4053, 0.9992], ["Se", 0.3223, 0.4048, 0.1274], ["W", 0.8224, 0.0714, 0.063], ["Se", 0.4892, 0.7375, 0.9987], ["Se", 0.4894, 0.7388, 0.1276], ["W", 0.6557, 0.2386, 0.0638], ["Se", 0.3231, 0.9053, 0.9987], ["Se", 0.3256, 0.9066, 0.1259], ["W", 0.8221, 0.5719, 0.0639], ["Se", 0.4902, 0.2392, 0.9991], ["Se", 0.4885, 0.2385, 0.1279], ["W", 0.9895, 0.9059, 0.0635], ["Se", 0.6564, 0.5717, 0.9991], ["Se", 0.6553, 0.5722, 0.1279], ["W", 0.9894, 0.4057, 0.0637], ["Se", 0.6567, 0.0731, 0.9989], ["Se", 0.6561, 0.0711, 0.1275], ["Ta", 0.966, 0.1405, 0.7967], ["O", 0.5539, 0.1144, 0.6439], ["O", 0.9033, 0.3261, 0.5603], ["Ta", 0.7841, 0.3887, 0.5548], ["O", 0.8105, 0.181, 0.6527], ["Ta", 0.2533, 0.4733, 0.5229], ["O", 0.3822, 0.924, 0.309], ["O", 0.4273, 0.5346, 0.2384], ["O", 0.2311, 0.8137, 0.7712], ["O", 0.8681, 0.1831, 0.8465], ["Ta", 0.5535, 0.5301, 0.5986], ["O", 0.3929, 0.4369, 0.553], ["O", 0.2198, 0.8789, 0.5661], ["Ta", 0.2789, 0.9439, 0.4727], ["Ta", 0.0803, 0.6434, 0.744], ["O", 0.5034, 0.3488, 0.7699], ["O", 0.7947, 0.4305, 0.3528], ["O", 0.1373, 0.4127, 0.2233], ["O", 0.9597, 0.146, 0.725], ["O", 0.7133, 0.9411, 0.6973], ["O", 0.7137, 0.4508, 0.7229], ["Ta", 0.94, 0.295, 0.6982], ["O", 0.701, 0.9289, 0.5939], ["Ta", 0.2933, 0.5264, 0.6829], ["O", 0.9648, 0.4299, 0.8919], ["Ta", 0.4363, 0.2738, 0.5161], ["Ta", 0.9888, 0.5504, 0.4681], ["Ta", 0.6805, 0.4326, 0.4095], ["Ta", 0.894, 0.3569, 0.8273], ["O", 0.3965, 0.5164, 0.3333], ["Ta", 0.0227, 0.7779, 0.5467], ["Ta", 0.0787, 0.0909, 0.5281], ["O", 0.5556, 0.6937, 0.4131], ["O", 0.8702, 0.6159, 0.8855], ["Ta", 0.6295, 0.9996, 0.6407], ["O", 0.7477, 0.9005, 0.3625], ["Ta", 0.5536, 0.4898, 0.717], ["Ta", 0.7877, 0.1952, 0.3008], ["O", 0.3746, 0.1764, 0.3321], ["N", 0.1885, 0.8459, 0.2385], ["O", 0.2963, 0.9638, 0.4028], ["N", 0.9098, 0.5795, 0.5331], ["O", 0.2617, 0.2212, 0.5005], ["O", 0.0253, 0.5645, 0.3953], ["N", 0.7811, 0.3791, 0.4649], ["Ta", 0.6288, 0.286, 0.7651], ["N", 0.4393, 0.1189, 0.4839], ["O", 0.6921, 0.7509, 0.275], ["O", 0.9783, 0.4912, 0.6972], ["Ta", 0.9631, 0.5183, 0.3195], ["Ta", 0.6491, 0.1752, 0.4634], ["O", 0.6247, 0.6719, 0.7512], ["Ta", 0.4749, 0.8092, 0.4337], ["Be", 0.1812, 0.6317, 0.3686], ["Ta", 0.5642, 0.559, 0.2859], ["Ta", 0.7361, 0.8683, 0.5311], ["O", 0.134, 0.4986, 0.3293], ["O", 0.3926, 0.1686, 0.5821], ["O", 0.2097, 0.2802, 0.2873], ["O", 0.3185, 0.7041, 0.3965], ["O", 0.8171, 0.9561, 0.7984], ["O", 0.4685, 0.3917, 0.6587], ["O", 0.5876, 0.2318, 0.4009], ["O", 0.0989, 0.4863, 0.4887], ["O", 0.2443, 0.6487, 0.71], ["Be", 0.4266, 0.8014, 0.5392], ["Ta", 0.3919, 0.915, 0.7331], ["O", 0.6046, 0.414, 0.5582], ["O", 0.7764, 0.1154, 0.4559], ["Ta", 0.1976, 0.1725, 0.3391], ["N", 0.5674, 0.828, 0.5019], ["Ta", 0.8386, 0.9198, 0.2952], ["O", 0.3408, 0.5153, 0.4591], ["O", 0.9642, 0.9004, 0.2537], ["Ta", 0.7479, 0.7296, 0.3976], ["Ta", 0.8745, 0.0588, 0.4109], ["Ta", 0.8488, 0.5924, 0.6653], ["O", 0.1395, 0.7192, 0.326], ["O", 0.2739, 0.3011, 0.392], ["N", 0.7974, 0.0523, 0.2612], ["O", 0.0307, 0.1264, 0.4445], ["O", 0.6132, 0.4498, 0.2607], ["O", 0.4995, 0.0971, 0.7564], ["O", 0.4327, 0.594, 0.6354], ["O", 0.1194, 0.1388, 0.8197], ["O", 0.4688, 0.9197, 0.5838], ["O", 0.3018, 0.6795, 0.2621], ["O", 0.1291, 0.9645, 0.4931], ["O", 0.8871, 0.7887, 0.3462], ["Ta", 0.4314, 0.4764, 0.4057], ["Ta", 0.4459, 0.0667, 0.3517], ["O", 0.6518, 0.1978, 0.5353], ["O", 0.9012, 0.366, 0.2729], ["O", 0.8946, 0.073, 0.536], ["O", 0.8081, 0.626, 0.4353], ["O", 0.0268, 0.3401, 0.7813], ["O", 0.7087, 0.3288, 0.8305], ["O", 0.301, 0.9521, 0.6771], ["Be", 0.2718, 0.7919, 0.2813], ["O", 0.1484, 0.9778, 0.3288], ["O", 0.1169, 0.0602, 0.5898], ["O", 0.9722, 0.7191, 0.6174], ["O", 0.6118, 0.1518, 0.3077], ["N", 0.6942, 0.6107, 0.6579], ["O", 0.9898, 0.0703, 0.3431], ["Ta", 0.267, 0.5083, 0.2753], ["O", 0.5432, 0.9886, 0.4085], ["O", 0.6538, 0.6855, 0.559], ["O", 0.3605, 0.8333, 0.4872], ["O", 0.3159, 0.6374, 0.553], ["Ta", 0.0475, 0.8186, 0.2945], ["O", 0.1002, 0.7422, 0.479], ["O", 0.97, 0.7086, 0.7224], ["O", 0.9226, 0.6254, 0.2771], ["O", 0.8026, 0.8788, 0.4517], ["Be", 0.9523, 0.228, 0.5487], ["O", 0.1083, 0.2908, 0.5445], ["O", 0.3728, 0.4819, 0.7341], ["O", 0.5121, 0.8634, 0.7771], ["O", 0.476, 0.867, 0.6807], ["O", 0.854, 0.1906, 0.3636], ["N", 0.6209, 0.5444, 0.3653], ["O", 0.9908, 0.5471, 0.802], ["N", 0.5162, 0.3987, 0.4507], ["O", 0.122, 0.3774, 0.6669], ["O", 0.9101, 0.8523, 0.5374], ["Ta", 0.3715, 0.0095, 0.6091], ["O", 0.7942, 0.2741, 0.7492], ["Ta", 0.6614, 0.8502, 0.7576], ["O", 0.7935, 0.435, 0.6247], ["H", 0.097, 0.3158, 0.2246], ["H", 0.7472, 0.0225, 0.2268], ["H", 0.2483, 0.9416, 0.2254], ["H", 0.151, 0.7845, 0.2072], ["H", 0.154, 0.1257, 0.8516], ["H", 0.7738, 0.5712, 0.8901], ["H", 0.8859, 0.6344, 0.849], ["H", 0.9616, 0.5113, 0.9008]]}, "definitions": "The barrier for holes is the channel's valence edge less the insulator's, and that for electrons is the insulator's conduction edge less the channel's. By our own rule, the glass's valence edge passes over one filled level for every 20 anions, which in oxides usually puts it 0.2 to 0.7 eV under the highest, and with nitrogen can put it further. Its conduction edge passes over up to as many empty levels that are spread over fewer than ten atoms.", "run_times": ["r²SCAN and HSE06 on the channel in our DFT code, 2 runs (3 to 12 atoms): 24 to 45 s each on 16 vCPUs (AMD EPYC, Intel Xeon).", "melt, quench and vibrations of the glass with PET-MAD, 6 runs (97 atoms): 979 to 2,559 s each on 4 vCPUs (AMD EPYC, Intel Xeon).", "r²SCAN relaxation of the glass in our DFT code, 6 runs (97 atoms): 176 to 738 s each on 16 vCPUs (AMD EPYC, Intel Xeon).", "levels of the glass in our DFT code, once with HSE06 and twice with dielectric-dependent PBE0, 6 runs (97 atoms): 195 to 451 s each on 16 vCPUs (AMD EPYC).", "melt and quench of the film with PET-MAD, 16 runs (138 atoms): 1,253 to 2,501 s each on 4 vCPUs (AMD EPYC, Intel Xeon).", "relaxation of the sheet on the film with PET-MAD and D3, 16 runs (174 atoms): 424 to 708 s each on 4 vCPUs (AMD EPYC, Intel Xeon).", "r²SCAN+rVV10 relaxation of the stack in our DFT code, 16 runs (174 atoms): 92 to 639 s each on 16 vCPUs (AMD EPYC, Intel Xeon)."]}